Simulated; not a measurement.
{"formula": "Ni17Ge4Se4", "space_group": "P4mm", "property": "band gap", "method": {"name": "HSE06, without phonons or spin–orbit coupling", "program": "dft", "known_error": "In our tests HSE06 left no gap in two magnets that are measured to have one of about 1 eV or more."}, "notes": ["The calculation keeps the crystal's symmetry, so it could miss a gap that needs orbitals or charges to order, or atoms to pair."], "caution": "Some of these results are doubtful; see the notes after them.", "structure": {"cell": {"a": 3.558, "c": 25.14}, "sites": [["Ni", "1a", 0, 0, 0], ["Ni", "1a", 0, 0, 0.1368], ["Ni", "1a", 0, 0, 0.3551], ["Ni", "1b", 0.5, 0.5, 0.5029], ["Ni", "1b", 0.5, 0.5, 0.6399], ["Ni", "2c", 0.5, 0, 0.0684], ["Ni", "2c", 0.5, 0, 0.2067], ["Ni", "2c", 0.5, 0, 0.4324], ["Ni", "2c", 0.5, 0, 0.5712], ["Ni", "2c", 0.5, 0, 0.7095], ["Ni", "2c", 0.5, 0, 0.9301], ["Ge", "1a", 0, 0, 0.5003], ["Ge", "1a", 0, 0, 0.6405], ["Ge", "1b", 0.5, 0.5, 0.1381], ["Ge", "1b", 0.5, 0.5, 0.9985], ["Se", "1a", 0, 0, 0.265], ["Se", "1a", 0, 0, 0.8715], ["Se", "1b", 0.5, 0.5, 0.3685], ["Se", "1b", 0.5, 0.5, 0.7681]], "relaxed_in": "r²SCAN+rVV10", "starting_structure": "a calculated one from the Materials Project"}, "values": {"band_gap_eV": 0.0, "sizes_of_the_largest_moments_within_atomic_spheres_μB": {"Ni": 0.96}}, "ground_state": {"method": "r²SCAN+rVV10", "program": "dft", "energy_above_hull_meV_per_atom": 12, "band_gap_eV": 0.0, "magnetic_order": "ferrimagnetic", "kind_of_order_is_decided_in_this_method": false}, "notes_on_the_results": {"notes": ["Neither spin has a gap at the Fermi level in HSE06.", "The moments change markedly in HSE06: one on Ni is 0.96 μB, against 0.02 μB in r²SCAN+rVV10.", "HSE06's run for the gap ends with other moments than the ground state's: the net moment per formula unit goes from 0.15 to 1.03 μB and the moment on one Ni goes from 0.01 to 0.96 μB.", "The remaining notes are on the crystal's structure and ground state.", "The magnetic order is undecided, since the lowest states are too close to rank with confidence. DFT often gives a metal weak moments that the real one lacks, so this one's may not be real."]}, "run_times": {"this_property": ["HSE06 single point with band energies, 2 runs (25 atoms, 50 k-points, bands at 7 k-points, spin-polarised): 7.1 to 7.9 min each on 32 vCPUs (Intel Xeon).", "PBEsol+U single point, 2 runs (25 atoms, 16 k-points, spin-polarised): 28 to 38 s each on 4 vCPUs (Intel Xeon).", "PBEsol+U search for the lowest filling of the orbitals (25 atoms, 16 k-points, spin-polarised, light settings): 5.8 min on 16 vCPUs (Intel Xeon).", "Together these used 9.6 vCPU-hours."]}}